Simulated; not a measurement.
{"step": "Ru(acac)* + O* → Ru(CH3C(O)CHC(CH2)O)* + OH*", "abbreviations": {"acac": "acetylacetonate, C5H7O2"}, "face": "Ru(10-11)", "about": "Part of a network of reactions for the thermal atomic layer deposition of Ru on itself. The slab was cut from the crystal at rev-vdW-DF2's lattice (a = 2.711, c = 4.276 Å), and is 6.5 Å thick, with its lowest 50% of atoms held. In rev-vdW-DF2 its surface energy is 10% above that of the lowest face that was tried, (0001). In rev-vdW-DF2's tests of this slab with Cl, CO and an adatom, a finer k-mesh than the energies' moved an energy of adsorption by up to 0.02 eV (1.0%), a wider cell (where the site was the same) by 0.008 eV (0.4%), and more held layers by 0.09 eV (4.8%), where the percentages are of those energies' mean size.", "method": "Plane-wave PAW DFT in our DFT code. rev-vdW-DF2 made the structures and vibrations, from starts that learned potentials proposed, and r²SCAN+rVV10, optB88-vdW and RPBE are single points on those structures. optB88-vdW is close kin to rev-vdW-DF2, so their agreement shows little, and RPBE has no dispersion, so it binds large fragments too weakly. A star marks what is adsorbed. Each fragment is alone in its cell on a clean face, where a film that grows is crowded and rough. Energies are electronic, with no zero-point energy unless they say so. The slab is Ru56, with its lowest 28 atoms held, in a cell of 0.93 nm² by 25 Å, with a dipole correction. Its k-mesh is 2×2 shifted for structures and 3×3 for energies, which are extrapolated from a Gaussian smearing of 0.2 eV. Each energy had a search for lower electronic states. rev-vdW-DF2's also tested for a magnet, and the other methods have spin only where it found one. Wavenumbers are with the slab held still, so by the reduced mass the stretch of a bond to one of its atoms is too low, by up to about half where that atom is much the lighter. Reactants and products are each at their lowest found, and apart, from runs that aren't among those timed here. Atoms count as bonded within 1.22 times the sum of their covalent radii plus 0.1 Å, and hollows of different stacking aren't told apart.", "search": "The learned potential PET-MAD began 18 scans and 40 guesses with the bonds half made, and refined the lowest, which it also tried at 24 other places. Another learned potential climbed from 32 copies of the lowest tops. DFT tried 4 of the lowest paths, and a lower one may exist. Moves between sites and conformers are taken to be faster than the step. One calculator jumped between all these structures, which is the likely cause of any warning on its trajectory's energy.", "known_errors": ["Against 15 barriers of small molecules on Ru, Rh, Ir and NiAl, derived from measurements (three are those of functionals that match molecular beams, one of them RPBE), the mean absolute error was 0.41 eV (46% of the mean size) in rev-vdW-DF2, 0.50 (55%) in r²SCAN+rVV10, 0.35 (39%) in optB88-vdW and 0.16 (18%) in RPBE. On average rev-vdW-DF2 put the 7 from the gas 0.56 eV (77%) too low, the 5 splittings on the surface 0.29 eV (31%) too low and the 3 recombinations 0.28 eV (22%) too high. In rev-vdW-DF2, 29 differences between them of over 0.2 eV (0.87 on average) were 58% off, and 86% had the right sign. So rev-vdW-DF2 missed our pass mark (0.2 eV and 25%, with differences under 50% off and 85% right in sign). RPBE met it. Trends between faces are barely tested. No measured case had a halogen, a precursor or a large ligand, or was on Mo or a silicide.", "In all 26 whole reactions that were checked against tabulated enthalpies (of metal halides, carbonyls and RuO₄), all four methods put the way from the gaseous precursor to the film too far uphill, by a mean 1.6 to 1.9 eV a molecule (47% to 57% of the mean size). Their spread doesn't show this error, and how it's shared among the steps is unknown.", "A random 162 steps were searched again on PET-MAD alone, about three times as hard and from another seed. In rev-vdW-DF2 its top was over 0.1 eV lower (about 14% of a typical barrier) in 24, and that much higher in 11. Only 10 of the lower ones were converged saddles that lead to the products, and those were at most 0.5 eV lower.", "As a test of the program alone, VASP made r²SCAN+rVV10 single points on the same structures for 1099 steps of smaller fragments without spin. Its barriers differed from our DFT code's by a mean 0.004 eV (0.6% of their mean size), and by at most 0.03."], "outcome": "The top is a saddle that was converged on DFT's forces, with a negative curvature along its mode. DFT relaxations from its two sides gave the structures before and after it. Those could stop at 0.05 eV/Å, so either may be a shelf and no true minimum.", "top_above_the_reactants_eV": {"rev-vdW-DF2": 1.14, "r²SCAN+rVV10": 1.16, "optB88-vdW": 1.11, "RPBE": 1.14, "range": "0.05 eV, 4% of their mean size (0.05 eV without RPBE)"}, "reaction_energy_eV": {"rev-vdW-DF2": 0.03, "r²SCAN+rVV10": -0.07, "optB88-vdW": 0.15, "RPBE": 0.19, "range": "0.26 eV, 236% of their mean size (0.22 eV without RPBE)", "signs": "differ"}, "rates": {"about": "By transition-state theory, at kT/h over the highest in free energy of the top and the two sides, with no tunnelling, diffusion or count of equivalent paths. Where two fragments meet, a constant is per site, and is to be multiplied by both coverages. The adsorbate's atoms vibrate harmonically on a rigid slab, with imaginary modes and those under 50 cm⁻¹ raised to that, which understates the entropy of what is loosely bound.", "°C": [200, 300, 400], "forward": {"rev-vdW-DF2_zero_point_change_to_the_top_eV": -0.12, "rev-vdW-DF2_prefactor_over_the_top_at_300_°C_per_s": "3.2e+12", "log10_rate_constant_per_s": {"rev-vdW-DF2": [1.5, 3.5, 4.8], "r²SCAN+rVV10": [1.3, 3.3, 4.7], "optB88-vdW": [1.9, 3.8, 5.1], "RPBE": [1.6, 3.5, 4.9], "range": [0.6, 0.5, 0.4], "range_without_RPBE": [0.6, 0.5, 0.4]}}, "backward": {"rev-vdW-DF2_zero_point_change_to_the_top_eV": -0.07, "rev-vdW-DF2_prefactor_over_the_top_at_300_°C_per_s": "1.3e+13", "log10_rate_constant_per_s": {"rev-vdW-DF2": [2.1, 4.0, 5.4], "r²SCAN+rVV10": [0.8, 2.9, 4.5], "optB88-vdW": [3.7, 5.4, 6.5], "RPBE": [3.8, 5.4, 6.6], "range": [3.0, 2.5, 2.1], "range_without_RPBE": [2.9, 2.5, 2.0]}}}, "in_rev-vdW-DF2": {"apart": {"Ru(acac)*": "Ru to 4 Ru; C to 1 Ru (×2); O to 2 Ru", "O*": "O to 3 Ru", "Ru(CH3C(O)CHC(CH2)O)*": "Ru to 4 Ru; C to 2 Ru; C to 1 Ru (×2); O to 2 Ru", "OH*": "O to 3 Ru"}, "along_the_path": {"before": {"eV_against_the_top_on_the_structures_mesh": -0.83, "parting_C2–H4_Å": 1.1, "forming_H4–O16_Å": 2.33, "bonded": "Ru to 4 Ru; C to 1 Ru (×2); O to 1 Ru; O to 3 Ru"}, "top": {"eV_against_the_top_on_the_structures_mesh": 0.0, "parting_C2–H4_Å": 1.52, "forming_H4–O16_Å": 1.13, "bonded": "Ru to 4 Ru; O to 2 Ru; C to 1 Ru; O to 3 Ru"}, "after": {"eV_against_the_top_on_the_structures_mesh": -0.02, "parting_C2–H4_Å": 1.81, "forming_H4–O16_Å": 1.02, "bonded": "Ru to 4 Ru; O to 2 Ru; C to 1 Ru; O to 3 Ru"}}, "at_the_top": {"bonds_to_the_slab_Å": {"Ru1–Ru(s)": [2.35, 2.38, 2.68, 2.78], "O7–Ru(s)": [2.11, 2.29], "C8–Ru(s)": [2.28], "O16–Ru(s)": [2.07, 2.1, 2.18]}, "own_bonds_Å": {"C2–C6": 1.39, "C6–O7": 1.33, "C6–C8": 1.48, "C8–C10": 1.44, "C10–C11": 1.51, "Ru1–O15": 2.05, "C10–O15": 1.3}, "bader_charge_e": -1.23, "bader_charges_e": {"Ru1": 0.24, "C2": -0.16, "C6": 0.64, "O7": -1.08, "C8": -0.15, "C10": 0.72, "C11": 0.01, "O15": -1.12, "O16": -1.01}, "work_function_eV": {"clean": 5.2, "with_it": 4.38}, "d_band_centre_of_the_bonded_atoms_when_clean_eV": -1.38, "largest_move_of_a_slab_atom_Å": 0.13, "wavenumbers_cm-1": "635i 72 84 103 120 139 152 167 198 207 236 251 261 296 336 383 426 439 508 553 574 616 635 670 799 869 910 939 980 988 998 1105 1157 1214 1261 1328 1337 1360 1390 1407 1424 1553 2921 2987 3018 3031 3034 3124", "structure_Å": "Ru1 0.00 0.00 1.47; C2 5.39 1.42 3.23; H3 6.08 0.58 3.38; H4 6.25 2.21 2.25; H5 5.29 2.15 4.03; C6 4.29 1.20 2.40; O7 4.24 0.10 1.65; C8 3.21 2.21 2.31; H9 3.54 3.19 2.67; C10 1.85 1.93 2.68; C11 0.97 3.07 3.14; H12 -0.04 2.98 2.71; H13 1.39 4.05 2.88; H14 0.87 2.99 4.24; O15 1.36 0.74 2.81; O16 6.83 2.62 1.38; Ru(s) 0.66 1.39 -0.31; Ru(s) 0.68 -1.51 -0.25; Ru(s) 7.84 1.30 0.11; Ru(s) -1.94 -1.43 0.07; Ru(s) 5.51 -0.09 -0.24; Ru(s) 2.86 -0.10 0.06; Ru(s) 2.90 2.68 0.10; Ru(s) 5.61 2.66 -0.29; Ru(s) 7.80 4.02 0.02"}}, "run_times": ["a search for a fragment's poses with the learned potential PET-MAD (71 atoms): 695 s on 16 vCPUs (AMD EPYC).", "a search for a step's saddles with the learned potential PET-MAD (72 atoms): 2,251 s on 16 vCPUs (Intel Xeon).", "rev-vdW-DF2 search for a saddle and its ends in our DFT code, with the learned potential PET-MAD choosing the steps, 2 runs (72 atoms): 600 to 1,632 s each on 16 vCPUs (AMD EPYC, Intel Xeon).", "rev-vdW-DF2 relaxation of a slab in our DFT code (56 atoms): 27 s on 16 vCPUs (AMD EPYC).", "rev-vdW-DF2 single point on a slab in our DFT code, with a search for lower electronic states, 3 runs (56 to 72 atoms): 19 to 386 s each on 16 vCPUs (AMD EPYC).", "r²SCAN+rVV10 single point on a slab in our DFT code, with a search for lower electronic states, 2 runs (56 to 72 atoms): 107 to 135 s each on 16 vCPUs (AMD EPYC).", "optB88-vdW single point on a slab in our DFT code, with a search for lower electronic states, 2 runs (56 to 72 atoms): 68 to 145 s each on 16 vCPUs (Intel Xeon).", "RPBE single point on a slab in our DFT code, with a search for lower electronic states, 2 runs (56 to 72 atoms): 29 to 61 s each on 16 vCPUs (AMD EPYC).", "searches for saddles and their ends with a learned potential, and not DFT (72 atoms): 18 s on one shared H100.", "rev-vdW-DF2 force constants of an adsorbate by finite differences in our DFT code, 3 runs (72 atoms): 692 to 828 s each on 16 vCPUs (Intel Xeon)."]}